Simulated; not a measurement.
{"formula": "C14H11BrClNO", "space_group": "P-1", "property": "electric field gradients and quadrupole couplings", "method": {"name": "r²SCAN+rVV10", "program": "dft", "known_error": "In our tests on 74 crystals, 83 quadrupole couplings of various elements lay typically 10% from the measured ones, and within 25% four times in five, though small ones can be far off."}, "notes": ["The gradients are for atoms at rest. Vzz is the tensor's principal value of largest size. A coupling is the size of eQVzz/h, for the isotope's tabulated quadrupole moment Q (Stone, IAEA, INDC(NDS)-0833, 2021). A site's number counts its element's sites in the structure's order.", "Our tests had no ²H, and no ¹⁴N in a molecule. Where water or a CH₃, NH₃ or NH₄ group turns, a measured coupling is an average, and can be far smaller.", "The remaining notes are on the crystal's structure and ground state.", "In a crystal of molecules, the gap in r²SCAN+rVV10 was typically 35 to 45% narrower than by G₀W₀ in our tests."], "caution": "Some of these results are doubtful; see the notes after them.", "values": {"sites": {"C1": {"Vzz_1e21_V_per_m2": 2.49, "asymmetry": 0.01}, "C2": {"Vzz_1e21_V_per_m2": 2.39, "asymmetry": 0.22}, "C3": {"Vzz_1e21_V_per_m2": 3.07, "asymmetry": 0.77}, "C4": {"Vzz_1e21_V_per_m2": 3.29, "asymmetry": 0.84}, "C5": {"Vzz_1e21_V_per_m2": 1.48, "asymmetry": 0.38}, "C6": {"Vzz_1e21_V_per_m2": -2.68, "asymmetry": 0.33}, "C7": {"Vzz_1e21_V_per_m2": 3.29, "asymmetry": 0.19}, "C8": {"Vzz_1e21_V_per_m2": 0.65, "asymmetry": 0.11}, "C9": {"Vzz_1e21_V_per_m2": 2.89, "asymmetry": 0.04}, "C10": {"Vzz_1e21_V_per_m2": 3.05, "asymmetry": 0.3}, "C11": {"Vzz_1e21_V_per_m2": 2.55, "asymmetry": 0.17}, "C12": {"Vzz_1e21_V_per_m2": -2.58, "asymmetry": 0.3}, "C13": {"Vzz_1e21_V_per_m2": 2.92, "asymmetry": 0.26}, "C14": {"Vzz_1e21_V_per_m2": 2.77, "asymmetry": 0.14}, "H1": {"Vzz_1e21_V_per_m2": 2.85, "asymmetry": 0.07, "isotope": "2H", "quadrupole_coupling_size_MHz": 0.197, "highest_NQR_line_MHz": 0.151}, "H2": {"Vzz_1e21_V_per_m2": 2.9, "asymmetry": 0.07, "isotope": "2H", "quadrupole_coupling_size_MHz": 0.2, "highest_NQR_line_MHz": 0.154}, "H3": {"Vzz_1e21_V_per_m2": 2.77, "asymmetry": 0.03, "isotope": "2H", "quadrupole_coupling_size_MHz": 0.191, "highest_NQR_line_MHz": 0.145}, "H4": {"Vzz_1e21_V_per_m2": 2.65, "asymmetry": 0.08, "isotope": "2H", "quadrupole_coupling_size_MHz": 0.183, "highest_NQR_line_MHz": 0.141}, "H5": {"Vzz_1e21_V_per_m2": 2.78, "asymmetry": 0.05, "isotope": "2H", "quadrupole_coupling_size_MHz": 0.192, "highest_NQR_line_MHz": 0.147}, "H6": {"Vzz_1e21_V_per_m2": 2.82, "asymmetry": 0.06, "isotope": "2H", "quadrupole_coupling_size_MHz": 0.195, "highest_NQR_line_MHz": 0.149}, "H7": {"Vzz_1e21_V_per_m2": 2.73, "asymmetry": 0.04, "isotope": "2H", "quadrupole_coupling_size_MHz": 0.188, "highest_NQR_line_MHz": 0.143}, "H8": {"Vzz_1e21_V_per_m2": 1.9, "asymmetry": 0.28, "isotope": "2H", "quadrupole_coupling_size_MHz": 0.131, "highest_NQR_line_MHz": 0.108}, "H9": {"Vzz_1e21_V_per_m2": 2.92, "asymmetry": 0.08, "isotope": "2H", "quadrupole_coupling_size_MHz": 0.202, "highest_NQR_line_MHz": 0.155}, "H10": {"Vzz_1e21_V_per_m2": 2.9, "asymmetry": 0.06, "isotope": "2H", "quadrupole_coupling_size_MHz": 0.2, "highest_NQR_line_MHz": 0.153}, "H11": {"Vzz_1e21_V_per_m2": 2.85, "asymmetry": 0.07, "isotope": "2H", "quadrupole_coupling_size_MHz": 0.197, "highest_NQR_line_MHz": 0.151}, "O": {"Vzz_1e21_V_per_m2": 13.3, "asymmetry": 0.32, "isotope": "17O", "quadrupole_coupling_size_MHz": 8.23, "highest_NQR_line_MHz": 2.42}, "N": {"Vzz_1e21_V_per_m2": -7.76, "asymmetry": 0.05, "isotope": "14N", "quadrupole_coupling_size_MHz": 3.83, "highest_NQR_line_MHz": 2.92}, "Br": {"Vzz_1e21_V_per_m2": 75.9, "asymmetry": 0.13, "isotope": "79Br", "quadrupole_coupling_size_MHz": 566, "highest_NQR_line_MHz": 284}, "Cl": {"Vzz_1e21_V_per_m2": 35.1, "asymmetry": 0.1, "Vzz_axis": "towards a neighbouring C", "isotope": "35Cl", "quadrupole_coupling_size_MHz": 69.4, "highest_NQR_line_MHz": 34.8}}}, "structure": {"cell": {"a": 7.953, "b": 8.452, "c": 11.2, "alpha": 74.21, "beta": 71.5, "gamma": 63.47}, "sites": [["C", "2i", -0.0068, 0.3075, 0.4311], ["C", "2i", 0.0506, 0.7019, 0.7702], ["C", "2i", 0.0785, 0.1215, 0.2354], ["C", "2i", 0.0902, 0.6097, 0.6723], ["C", "2i", 0.1251, 0.1288, 0.4363], ["C", "2i", 0.1714, 0.0328, 0.3363], ["C", "2i", 0.2136, 0.043, 0.5437], ["C", "2i", 0.2448, 0.5, 0.0576], ["C", "2i", 0.3498, 0.4836, 0.2522], ["C", "2i", 0.3553, 0.398, 0.1596], ["C", "2i", 0.4266, 0.8809, 0.7432], ["C", "2i", 0.4358, 0.7951, 0.6491], ["C", "2i", 0.4514, 0.3886, 0.3466], ["C", "2i", 0.4691, 0.2149, 0.1637], ["H", "2i", 0.0413, 0.6209, 0.4917], ["H", "2i", 0.1194, 0.6362, 0.8495], ["H", "2i", 0.0971, 0.5877, 0.097], ["H", "2i", 0.1645, 0.1216, 0.6203], ["H", "2i", 0.2401, 0.4089, 1.0069], ["H", "2i", 0.2661, 0.6264, 0.2501], ["H", "2i", 0.3128, 0.5854, -0.0122], ["H", "2i", 0.3453, 0.8318, 0.4199], ["H", "2i", 0.343, 0.0232, 0.7427], ["H", "2i", 0.4455, 0.4557, 0.4187], ["H", "2i", 0.4743, 0.1455, 0.0932], ["O", "2i", 0.2976, 0.8644, 0.338], ["N", "2i", 0.3433, 0.8814, 0.5478], ["Br", "2i", 0.1344, 0.9971, 0.1013], ["Cl", "2i", 0.2462, 0.3854, 0.6846]], "relaxed_in": "r²SCAN+rVV10", "starting_structure": "a measured one from the Crystallography Open Database"}, "ground_state": {"method": "r²SCAN+rVV10", "program": "dft", "energy_above_hull_meV_per_atom": 256, "magnetic_order": "none"}, "notes_on_the_results": {"notes": ["By Löwdin's projections, Cl's p orbital along the axis of Vzz holds 1.27 electrons, and the two across it 1.94 each on average. These counts move charge from anions to cations, so they compare only between sites with like neighbours, and to about 0.03 electron. In our tests such counts followed large changes of a gradient, but not always those of about 10%.", "Where the asymmetry is near 1, Vzz's sign and axis say little.", "The remaining notes are on the crystal's structure and ground state.", "Its volume ends 7% smaller than in the measured structure from which it began. The calculation leaves out thermal and zero-point expansion."]}, "run_times": {"this_property": ["r²SCAN+rVV10 single point with electric field gradients (58 atoms, 75 k-points): 27 s on 16 vCPUs (AMD EPYC).", "r²SCAN+rVV10 single point (58 atoms, 75 k-points): 41 s on 16 vCPUs (AMD EPYC).", "Together these used 18 vCPU-minutes."]}}